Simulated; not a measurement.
{"formula": "Ba2Sr6IrPd", "space_group": "Fm-3m", "property": "plasma frequency and Fermi velocity", "method": {"name": "r²SCAN", "program": "The DFT code and BoltzTraP2 26.3.1", "known_error": "In our tests on 28 metals, its plasma frequencies missed the measured ones by 13% in the median and were mostly too high, most of all in the magnets Fe and FeSn, at 1.7 and 2.6 times the measured."}, "notes": ["BoltzTraP2 interpolated the bands from 120 irreducible k-points. The sums over the Fermi surface are at 300 K, without spin–orbit coupling. The plasma frequency is Drude's, unscreened. All electrons are taken to have one mean free path λ, which isn't calculated. Correlations that make electrons heavier are left out.", "These are the figures of the magnetic order that is given, and can change much with that order."], "caution": "The crystal's structure or ground state is in some doubt; see the notes after the results.", "values": {"plasma_frequency_eV": 2.44, "rms_fermi_velocity_1e5_m_per_s": 4.0, "resistivity_times_mean_free_path_1e-16_ohm_m2": 35.3, "spin_polarisation_of_current_percent": -26}, "structure": {"cell": {"a": 12.201}, "sites": [["Ba", "8c", 0.25, 0.25, 0.25], ["Sr", "24e", 0.2445, 0, 0], ["Ir", "4a", 0, 0, 0], ["Pd", "4b", 0.5, 0.5, 0.5]], "relaxed_in": "r²SCAN", "starting_structure": "a calculated one from the Alexandria database"}, "ground_state": {"method": "r²SCAN", "program": "dft", "energy_above_hull_meV_per_atom": 58, "magnetic_order": "ferromagnetic", "kind_of_order_is_decided_in_this_method": false}, "notes_on_the_results": {"notes": ["The mean plasma frequency is 1.48 eV for the majority spin and 1.94 eV for the minority spin, which add in squares. In these sums the two spins have 0.15 and 0.50 states per eV and atom, with root-mean-square velocities of 5.04 and 3.62 × 10⁵ m/s. With one relaxation time, the current's spin polarisation is 26%, in favour of the minority spin.", "The remaining notes are on the crystal's structure and ground state.", "The magnetic order is undecided, since a rougher run with opposed spins, which are slight within the atomic spheres, ended near or below parallel spins and wasn't followed up. DFT often gives a metal weak moments that the real one lacks, so this one's may not be real."]}, "run_times": {"this_property": ["r²SCAN single point with band energies, 7 runs (10 atoms, 6×6×6 k-mesh, spin-polarised): from 19 s (bands at 16 k-points) to 2.7 min (bands at 320 k-points) on 16 vCPUs, summing to 6.1 min.", "BoltzTraP2, band interpolation and Boltzmann transport, 4 runs (10 atoms, 14 bands): from 4 s (16 irreducible k-points) to 5 s (120 irreducible k-points) on 4 vCPUs (AMD EPYC), summing to 17 s.", "Together these used 98 vCPU-minutes."]}}